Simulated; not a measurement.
{"formula": "Cs2AcBiSe4", "space_group": "P2/m", "property": "relaxed structure and formation energy", "method": {"name": "r²SCAN+rVV10", "program": "dft", "known_error": "On compounds with a large volume per atom in our tests, it missed measured formation enthalpies by 0.06 eV per atom and volumes by 1.7% on average."}, "notes": ["A learned potential took the relaxation's first steps, and DFT finished it. No distortion of lower symmetry was looked for, except any that an order of spins or orbitals brings, so the crystal may be unstable against one.", "The values with spin–orbit coupling rest on a further run, with no atom moved. All the others leave it out. In our tests on four compounds of Pb, formation energies lay 0.12 eV per atom below measured enthalpies on average without the coupling, and 0.03 below with it.", "The hull is built from a list of measured and predicted phases of these elements, in the same method. Most of those were relaxed by a learned potential and then loosely by DFT, which in a few left the potential's cell as it was.", "Without spin–orbit coupling, which lowers free atoms of Tl, Pb, Bi and Po, the cohesive energy is too high.", "A label such as Cs1 counts that element's sites, in the structure's order.", "The formation energy is relative to bcc Cs, rhombohedral Bi, fcc Ac and trigonal Se.", "Our list of phases has no other structure of this formula, so none was compared.", "Actinium has no stable isotope, so this crystal is radioactive.", "Without spin–orbit coupling, the gap in r²SCAN+rVV10 of a compound of Pb, Bi or Po can be far wider than the real one, as it is in PbTe and Bi₂Te₃.", "With spin–orbit coupling a gap in r²SCAN+rVV10 is usually too narrow, so it needn't be nearer the real one than the gap without."], "structure": {"cell": {"a": 7.698, "b": 4.462, "c": 8.745, "beta": 107.14}, "sites": [["Cs", "1a", 0, 0, 0], ["Cs", "1e", 0.5, 0.5, 0], ["Bi", "1f", 0, 0.5, 0.5], ["Ac", "1g", 0.5, 0, 0.5], ["Se", "2m", 0.2212, 0, 0.6947], ["Se", "2n", 0.2563, 0.5, 0.3011]], "relaxed_in": "r²SCAN+rVV10", "before_relaxation": {"source": "a calculated one from the Alexandria database", "space_group": "P2/m", "cell": {"a": 7.794, "b": 4.528, "c": 8.821, "beta": 107.24}, "sites": [["Cs", "1a", 0, 0, 0], ["Cs", "1e", 0.5, 0.5, 0], ["Bi", "1f", 0, 0.5, 0.5], ["Ac", "1g", 0.5, 0, 0.5], ["Se", "2m", 0.2213, 0, 0.6926], ["Se", "2n", 0.2585, 0.5, 0.3035]]}}, "values": {"formation_energy_eV_per_atom": -1.502, "energy_above_hull_meV_per_atom": 11, "cohesive_energy_eV_per_atom": 3.85, "band_gap_eV": 1.97, "gap_is_direct": false, "least_direct_gap_eV": 2.22, "density_g_per_cm3": 5.89, "volume_Å3_per_atom": 35.88, "magnetic_order": "none", "formation_energy_with_spin_orbit_eV_per_atom": -1.463, "band_gap_with_spin_orbit_eV": 1.52, "least_direct_gap_with_spin_orbit_eV": 1.74, "dimensions_of_bonding": 3, "is_polar": false, "nearest_neighbours_Å": {"Bi–Se": 2.99, "Ac–Se": 3.1, "Cs–Se": 3.56}, "neighbours": {"Cs1": "6 Se (2 at 3.56 and 4 at 3.57 Å) [CsSe₆ octahedron, angles 74 to 106°]", "Cs2": "6 Se (4 at 3.65 and 2 at 3.66 Å) [CsSe₆ octahedron, angles 75 to 105°]", "Bi": "6 Se (2 at 2.99 and 4 at 3.01 Å) [BiSe₆ octahedron, angles 84 to 96°]", "Ac": "6 Se (4 at 3.10 and 2 at 3.11 Å) [AcSe₆ octahedron, angles 85 to 95°]", "Se1": "2 Bi at 3.01 Å, 1 Ac at 3.11 Å and 3 Cs (1 at 3.56 and 2 at 3.65 Å)", "Se2": "1 Bi at 2.99 Å, 2 Ac at 3.10 Å and 3 Cs (2 at 3.57 and 1 at 3.66 Å)"}, "lowest_mixture_of_other_formulas": [{"formula": "CsAcSe2", "space_group": "R-3m", "share_of_atoms": 0.5, "formation_energy_eV_per_atom": -2.103, "structure_is_from": "Alexandria"}, {"formula": "CsBiSe2", "space_group": "R-3m", "share_of_atoms": 0.5, "formation_energy_eV_per_atom": -0.924, "structure_is_by_analogy": true}], "energy_above_that_mixture_meV_per_atom": 11}, "notes_on_the_results": {"notes": ["Through its 6 Se, Bi shares edges with 2 Bi and 4 Ac. Through its 6 Se, Ac shares edges with 4 Bi and 2 Ac. That count leaves out Cs.", "No moments survive from a start with parallel spins.", "The band gap is indirect, from the zone-boundary point k = (0, 0.5, 0.5) to the zone-boundary point k = (0, 0, 0.5). The least direct gap lies at the zone-boundary point k = (0.5, 0, 0). Here k is in the reciprocal axes of the conventional cell."]}, "run_times": {"relaxation_and_ground_state": ["The learned potential PET-MAD, first guess at the structure, which DFT may not use (8 atoms): 19 s on 4 vCPUs (AMD EPYC).", "r²SCAN+rVV10 single point, 2 runs (8 atoms): 23 s (24 k-points) and 65 s (32 k-points, spin-polarised) on 4 vCPUs (Intel Xeon).", "r²SCAN+rVV10 relaxation (8 atoms, 32 k-points, 9 steps): 2.6 min on 4 vCPUs (Intel Xeon).", "r²SCAN+rVV10 relaxation (8 atoms, 140 k-points, 6 steps): 89 s on 16 vCPUs (Intel Xeon).", "r²SCAN+rVV10 single point with band energies (8 atoms, 32 k-points, bands at 97 k-points): 20 s on 16 vCPUs (Intel Xeon).", "r²SCAN+rVV10 single point with band energies, 2 runs (8 atoms, 32 k-points): 27 s (bands at 8 k-points) and 34 s (bands at 34 k-points) on 4 vCPUs (Intel Xeon).", "r²SCAN+rVV10+SOC single point with band energies, 2 runs (8 atoms, 24 k-points): 34 s (bands at 13 k-points) and 2.6 min (with a search for the band edges over many further k-points) on 16 vCPUs.", "Together these used 1.7 vCPU-hours."]}}